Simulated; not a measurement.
{"formula": "Na2GeSe3", "space_group": "P2_1/c", "property": "Bader charges", "method": {"name": "r²SCAN+rVV10, with Bader's analysis of the density", "program": "our DFT code", "known_error": "In our tests on over 100 crystals, our DFT code's and VASP's mean charges of an element differed by 0.01 e in the median, and by about 0.3 e at most, in perchlorates, where our DFT code's match a calculation with all the electrons."}, "notes": ["Sites are numbered by element in the order of the structure's list, and are given only where an element's atoms differ by 0.05 e or more.", "A Bader charge is not an oxidation state: in a salt it's usually smaller, and in an alloy it also counts how the atoms share the space.", "Our own script averages the atoms' charges, and gives any maximum of the density on a bond between two like atoms of a non-metal or metalloid to those atoms.", "The remaining notes are on the crystal's structure and ground state.", "The gap in r²SCAN+rVV10 is typically 20 to 30% too narrow, by our tests."], "caution": "The crystal's structure or ground state is in some doubt; see the notes after the results.", "structure": {"cell": {"a": 7.046, "b": 15.968, "c": 6.041, "beta": 113.84}, "sites": [["Na", "4e", 0.0674, 0.1662, 0.0269], ["Na", "4e", 0.2774, 0.5251, 0.1652], ["Ge", "4e", 0.4671, 0.1688, 0.6527], ["Se", "4e", 0.116, 0.1463, 0.5508], ["Se", "4e", 0.3054, 0.5597, 0.6651], ["Se", "4e", 0.4515, 0.6917, 0.1924]], "relaxed_in": "r²SCAN+rVV10", "starting_structure": "a calculated one from the Materials Project"}, "values": {"mean_charges_e": {"Na": 0.86, "Ge": 1.02, "Se": -0.91}, "charges_of_unlike_sites_e": {"Se1": -1.02, "Se2": -0.98, "Se3": -0.75}, "mean_basin_volumes_Å3": {"Na": 10.3, "Ge": 15.4, "Se": 39.8}}, "ground_state": {"method": "r²SCAN+rVV10", "program": "our DFT code", "energy_above_hull_meV_per_atom": 0, "magnetic_order": "none"}, "notes_on_the_results": {"notes": ["The remaining notes are on the crystal's structure and ground state.", "Learned potentials relaxed some other structures of this formula and put them higher, and DFT didn't calculate them, so one may still be lower."]}, "run_times": {"this_property": ["Our DFT code, r²SCAN+rVV10 single point with Bader charges (24 atoms, 72 k-points): 31 s on 16 vCPUs (AMD EPYC)."]}}